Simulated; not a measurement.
{"formula": "CsBeCrSe3", "space_group": "Cmcm", "property": "refractive index and optical absorption", "method": {"name": "r²SCAN+rVV10 by independent particles, moved to HSE06's gap, without excitons, local fields, phonons or spin–orbit coupling", "program": "dft", "known_error": "We have no test on magnets, and in our tests on 54 other crystals with direct gaps over 1.2 eV, it missed the refractive index measured below the gap by 3% on average."}, "notes": ["In a magnet one shift for all transitions is crude, and those within an ion's own shell, which colour many such crystals, are missing.", "HSE06 can open a false gap in a magnetic chalcogenide, pnictide or intermetallic compound of V, Cr, Fe, Co or Ni that is really a metal, or make a real gap far too wide: in one of our tests three times the measured one.", "The onsets share the error of HSE06's gap. In our tests on 44 magnetic insulators of 3d metals, HSE06 missed the measured gap, mostly an edge of absorption, by 0.7 eV on average, and was usually too wide.", "The remaining notes are on the crystal's structure and ground state.", "Without a U, the gap in r²SCAN+rVV10 of a compound with moments on an open d shell can be several times too narrow.", "r²SCAN+rVV10 can choose the wrong magnetic order, or give one to a crystal that really has none."], "structure": {"cell": {"a": 3.757, "b": 15.751, "c": 9.883}, "sites": [["Cs", "4c", 0, 0.2575, 0.25], ["Be", "4c", 0, 0.5347, 0.25], ["Cr", "4a", 0, 0, 0], ["Se", "4c", 0, 0.9501, 0.25], ["Se", "8f", 0, 0.3952, 0.5561]], "relaxed_in": "r²SCAN+rVV10", "starting_structure": "a calculated one from the Open Quantum Materials Database"}, "values": {"refractive_index_at_long_wavelengths": 2.56, "electronic_permittivity": 6.57, "refractive_index_at_589_nm": 2.84, "refractive_index_at_589_nm_by_polarisation": {"along a": 2.97, "along b": 2.61, "along c": 3.06}, "birefringence_at_long_wavelengths": 0.319, "birefringence_at_589_nm": 0.451, "abbe_number": null, "onset_of_direct_absorption_at_1_per_μm_eV": 1.79, "onset_above_band_gap_eV": 0.09, "onset_of_direct_absorption_at_10_per_μm_eV": 1.96, "direct_absorption_at_589_nm_per_μm": 12, "efficiency_of_an_ideal_solar_cell_0.5_μm_thick_by_direct_absorption_percent": 25.9}, "ground_state": {"method": "r²SCAN+rVV10", "program": "dft", "energy_above_hull_meV_per_atom": 0, "magnetic_order": "antiferromagnetic"}, "notes_on_the_results": {"notes": ["Every transition is moved up by 0.53 eV, which makes the least direct gap 1.74 eV, as in HSE06. The band gap in HSE06 is 1.70 eV, and without phonons nothing is absorbed between the two.", "The transition across r²SCAN+rVV10's least direct gap, at Γ, is weak: its Kane energy 2|p|²/m is 0.32 eV, as a mean over polarisations (0.97 along a, 0.00 along b and 0.00 along c). The first transition at that point whose mean Kane energy is 1 eV or more lies 0.06 eV higher.", "Some polarisation reaches 1 per μm at 1.76 eV, and at 2.18 eV all of them do, a spread of 0.42 eV. By axis, it is first reached at 1.76 eV along a, 2.18 eV along b and 1.80 eV along c.", "Up to 9 eV, the mean ε₂, smoothed by 0.1 eV, has peaks of 5.6 at 2.9 eV, 6.0 at 4.3 eV and 6.8 at 7.3 eV.", "Light of 589 nm lies above the direct gap, so the index there is the real part of a complex one, which we haven't tested and which can change fast with the wavelength. The mean index doesn't rise from 656 nm to 486, where it is 3.17 and 2.76, so it has no Abbe number.", "Sunlight (AM1.5G) offers 22.5 mA/cm² above the band gap of 1.70 eV, of which a film 500 nm thick on a mirror, with no reflection at its front, absorbs 20.2. With only the radiative loss of a perfect absorber with that gap, a film's efficiency would be 25.9%."]}, "run_times": {"this_property": ["HSE06 single point (12 atoms, 48 k-points, spin-polarised): 37 s on 16 vCPUs (Intel Xeon).", "r²SCAN+rVV10 single point with independent-particle optics (12 atoms, 144 k-points, 137 bands, k·p interpolation between the k-points, spin-polarised): 2.0 min on 16 vCPUs (Intel Xeon).", "r²SCAN+rVV10 single point with independent-particle optics (12 atoms, 144 k-points, 1 k-point for the optics, 29 empty bands, spin-polarised): 31 s on 16 vCPUs (Intel Xeon).", "Together these used 50 vCPU-minutes."]}}